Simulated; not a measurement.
{"material": "amorphous SiO₂/largely crystalline HfO₂ with an oxide layer of Bi, at 3.6×10¹⁴ cations/cm²", "family": "thinner and thicker dipole layers between amorphous silica and largely crystalline hafnia", "design": {"dopant": "Bi", "codopant": null, "share": 50, "cations": 4}, "added_cations_1e14_per_cm2": {"Bi": 3.63}, "method": "Learned potentials made this structure. NEP89 quenched the two films, and PET-MAD relaxed them, and then, with every mass set to 25 u, melted the middle of the stack at 5000 K, held it at 3200 K for 4.5 ps, cooled it to 1400 K in 9 ps and then to 100 K, and relaxed it. r²SCAN at 500 eV (PAW, Γ point, dipole correction) then relaxed it for up to 12 steps, towards 0.12 eV/Å. Atoms tagged 0 stayed where the potentials put them, and those tagged 2 moved as one body. The undoped stacks' and crystalline oxides' values were calculated beforehand in the DFT code, with the same PAW files. A threshold shift is the vacuum step of a blank, which is the same stack with a layer of HfO₂, less this stack's. The blank's layer has as many cations as this one. What HSE06 adds to the blank is taken from a blank with eight. No cell was tested for whether bonds still join the silica to the hafnia.", "check_against_measurements": "At this dose the method failed its check. With La, Al and Y, mean shifts from the blank were 0.165 V off, where predicting no shift gives 0.166, though the three came out in the measured order. From the stack with no layer, which wasn't the check's zero, they were 0.05 V off. The measured values were interpolated or scaled from other doses, and the other elements and quantities are unchecked at this one. No measured shift was compared for Bi.", "limits": "There is no silicon channel, gate metal or fixed charge, and the layer was put at the interface by hand. The potentials have no explicit long-range electrostatics. PET-MAD's energies favour large dipoles more than r²SCAN's do, so it probably exaggerates differences between layers. The slab's free faces can set its gap. The melt's height is fixed by an assumed volume for each oxide, which the added thickness mostly repeats.", "note": "This is one small glass. Its step scatters from glass to glass by 0.6 to 1.2 V, depending on the layer, so only the mean of many is a prediction. A state's shares are as the DFT code divides it among the atoms, and another division would give other shares.", "zero_of_the_shifts": "The blank only adds HfO₂ to HfO₂, which should shift nothing, yet its vacuum step lies 0.21 ± 0.05 V from that of the stack with no layer, for an unknown cause. So the zero of these shifts is unsure by about that much, and those from the blank were mostly more negative than the measured ones.", "threshold_shift_of_all_cells_V": {"mean": -0.483, "standard_error": 0.069, "cells": 128, "mean_from_the_stack_with_no_layer": -0.269}, "r2SCAN": {"vacuum_step_hafnia_less_silica_eV": -2.308, "slab_gap_eV": 3.401, "highest_filled_state_shares": {"O": 0.77, "Si": 0.02, "Hf": 0.03, "Bi": 0.18}, "lowest_empty_state_shares": {"O": 0.39, "Si": 0.0, "Hf": 0.58, "Bi": 0.03}, "threshold_shift_V": 0.934, "largest_force_left_eV_per_angstrom": 0.102, "dopants": {"Bi": {"effective_coordination_number": 3.76, "oxygen_bond_angstrom": 2.211, "share_of_its_oxygens_on_Si": 0.44, "share_of_its_oxygens_on_Hf": 0.75}}, "Si_O_Si_bridges": 42, "oxygens_on_one_Si": 12, "O_O_bonds": 0}, "structure_from_the_learned_potentials": {"cell_angstrom": [10.5, 10.5, 28.0], "elements": "O O O O Si O Si O O O O O Si O O Si Si Si O Si Si O O O Si O Si O O Si O O O Si O O O O O Si Si O O Si O O O O O Si Si O O O O O O Si Si O Si O O O Si Si O O Si O O Si O Hf Hf O O O O O O O O O O O O Hf O O Hf Hf O O O Hf Hf O O Hf O Hf Hf O Hf Hf Hf Hf O O Hf O Hf O O O O O O O O O O Hf O O O O Hf Hf Hf Hf O O O O Hf O Hf O O Hf O O O O Bi Bi O O O O Bi Bi", "tags": "0100111100100001010001101111000100100000111011001000101111110001101011012121122222111221122212221112111211211122221211112111212221121222222121111111111111", "positions_angstrom": [[7.958, 3.794, 7.631], [6.11, 8.516, 10.029], [5.118, 6.359, 5.331], [9.864, 5.05, 6.08], [2.886, 9.702, 9.547], [0.756, 2.816, 9.728], [3.068, 4.523, 11.082], [4.781, 8.438, 12.535], [9.252, 0.925, 7.782], [0.346, 1.408, 5.649], [4.597, 4.233, 11.601], [6.62, 9.999, 7.645], [1.799, 3.466, 8.593], [5.679, 4.941, 7.42], [5.818, 0.955, 5.472], [0.996, 8.139, 14.109], [1.825, 1.175, 6.327], [6.015, 8.854, 11.626], [1.164, 7.209, 6.538], [4.845, 2.131, 6.022], [5.746, 4.946, 5.787], [6.329, 3.746, 9.667], [6.703, 2.52, 11.834], [1.703, 10.051, 6.332], [0.939, 1.364, 10.452], [7.949, 6.486, 16.594], [7.92, 6.503, 11.891], [6.938, 5.228, 11.763], [5.318, 7.782, 7.66], [0.31, 5.913, 7.112], [3.46, 8.271, 5.986], [2.139, 3.945, 12.272], [8.858, 8.914, 8.811], [5.643, 9.071, 8.594], [2.32, 0.657, 9.944], [2.117, 8.838, 8.411], [7.311, 4.863, 5.322], [4.976, 3.59, 5.27], [1.847, 2.175, 7.615], [2.095, 8.552, 6.812], [9.577, 7.517, 9.44], [6.152, 10.459, 11.814], [8.558, 0.695, 12.451], [9.296, 1.217, 6.153], [8.76, 6.291, 13.253], [3.047, 3.868, 9.554], [4.357, 10.012, 8.912], [9.771, 6.56, 8.137], [8.6, 6.698, 10.439], [6.4, 3.652, 8.104], [5.002, 7.804, 6.06], [8.697, 2.614, 5.576], [2.764, 8.729, 10.832], [8.28, 0.032, 5.603], [7.756, 0.761, 9.942], [9.269, 2.719, 14.212], [2.648, 6.081, 10.829], [8.988, 0.057, 9.123], [8.944, 2.103, 15.612], [0.461, 7.627, 10.312], [6.719, 10.214, 6.007], [3.318, 1.574, 5.749], [5.481, 2.404, 7.532], [10.295, 0.279, 10.049], [7.32, 1.04, 11.505], [8.514, 4.124, 6.134], [0.954, 1.48, 12.069], [6.064, 8.851, 5.383], [6.147, 3.93, 11.241], [7.271, 7.986, 12.224], [1.253, 4.799, 7.844], [1.838, 7.44, 11.189], [6.279, 2.464, 20.906], [8.757, 9.503, 18.573], [7.744, 2.462, 22.298], [1.963, 2.133, 17.668], [10.133, 4.125, 19.064], [1.026, 5.964, 20.909], [1.026, 9.469, 20.906], [1.029, 2.467, 20.915], [9.002, 9.477, 20.708], [3.79, 7.718, 22.665], [7.511, 0.848, 18.758], [0.173, 5.921, 17.28], [0.124, 9.398, 13.594], [6.596, 4.21, 22.728], [3.753, 9.478, 20.709], [0.696, 0.683, 16.861], [1.328, 1.3, 14.946], [3.788, 4.216, 22.675], [5.166, 7.712, 21.199], [7.748, 5.961, 22.297], [4.563, 0.709, 18.903], [1.351, 7.717, 22.718], [9.004, 2.465, 20.716], [5.16, 0.714, 21.198], [10.205, 0.859, 13.493], [4.856, 9.341, 17.11], [9.443, 0.572, 15.53], [10.41, 0.717, 21.2], [5.669, 0.44, 15.144], [6.314, 7.754, 17.273], [3.59, 9.29, 18.606], [6.601, 7.712, 22.724], [3.9, 5.925, 18.652], [6.055, 0.651, 17.026], [7.748, 9.466, 22.294], [3.741, 2.624, 18.561], [5.064, 2.602, 17.067], [10.111, 0.801, 18.861], [2.498, 5.964, 22.294], [6.276, 9.464, 20.909], [2.497, 2.466, 22.303], [9.036, 4.216, 22.672], [9.96, 2.642, 16.868], [1.344, 0.714, 22.727], [10.111, 9.325, 17.063], [7.582, 2.177, 16.486], [1.58, 7.395, 12.797], [7.39, 9.511, 17.056], [9.035, 0.714, 22.673], [2.56, 4.462, 18.382], [1.995, 9.866, 17.627], [9.007, 6.057, 18.5], [6.593, 0.714, 22.724], [4.984, 7.719, 19.095], [3.786, 0.717, 22.671], [1.348, 4.218, 22.73], [10.413, 7.717, 21.196], [8.701, 2.46, 18.64], [0.945, 7.849, 17.001], [10.412, 4.214, 21.204], [10.236, 7.743, 19.041], [9.003, 5.967, 20.712], [9.04, 7.718, 22.665], [3.756, 5.962, 20.712], [2.497, 9.469, 22.293], [3.753, 2.469, 20.717], [5.16, 4.211, 21.203], [1.816, 4.153, 15.447], [6.277, 5.96, 20.913], [1.002, 4.062, 17.226], [6.055, 7.811, 15.218], [7.711, 7.673, 18.82], [0.024, 7.266, 15.119], [4.938, 4.191, 19.175], [8.39, 7.799, 14.679], [4.544, 9.165, 14.542], [2.08, 8.45, 15.3], [2.602, 7.423, 18.15], [5.191, 5.944, 17.138], [7.706, 4.283, 18.206], [6.485, 4.344, 16.456], [2.637, 2.864, 14.05]]}, "structure_after_r2SCAN": {"cell_angstrom": [10.5, 10.5, 28.0], "elements": "O O O O Si O Si O O O O O Si O O Si Si Si O Si Si O O O Si O Si O O Si O O O Si O O O O O Si Si O O Si O O O O O Si Si O O O O O O Si Si O Si O O O Si Si O O Si O O Si O Hf Hf O O O O O O O O O O O O Hf O O Hf Hf O O O Hf Hf O O Hf O Hf Hf O Hf Hf Hf Hf O O Hf O Hf O O O O O O O O O O Hf O O O O Hf Hf Hf Hf O O O O Hf O Hf O O Hf O O O O Bi Bi O O O O Bi Bi", "tags": "0100111100100001010001101111000100100000111011001000101111110001101011012121122222111221122212221112111211211122221211112111212221121222222121111111111111", "positions_angstrom": [[7.958, 3.794, 7.631], [6.145, 8.494, 9.997], [5.118, 6.359, 5.331], [9.864, 5.05, 6.08], [2.876, 9.74, 9.517], [0.733, 2.851, 9.701], [3.106, 4.609, 10.993], [4.756, 8.297, 12.426], [9.252, 0.925, 7.782], [0.346, 1.408, 5.649], [4.608, 4.256, 11.569], [6.62, 9.999, 7.645], [1.799, 3.466, 8.593], [5.679, 4.941, 7.42], [5.818, 0.955, 5.472], [1.112, 8.215, 13.98], [1.825, 1.175, 6.327], [6.013, 8.765, 11.589], [1.164, 7.209, 6.538], [4.845, 2.131, 6.022], [5.746, 4.946, 5.787], [6.359, 3.745, 9.668], [6.642, 2.451, 11.814], [1.703, 10.051, 6.332], [0.949, 1.396, 10.393], [8.008, 6.693, 16.383], [7.957, 6.444, 11.866], [6.992, 5.147, 11.815], [5.318, 7.782, 7.66], [0.31, 5.913, 7.112], [3.46, 8.271, 5.986], [2.11, 4.1, 12.155], [8.858, 8.914, 8.811], [5.643, 9.071, 8.594], [2.32, 0.71, 9.849], [2.117, 8.838, 8.411], [7.311, 4.863, 5.322], [4.976, 3.59, 5.27], [1.847, 2.175, 7.615], [2.095, 8.552, 6.812], [9.569, 7.512, 9.427], [6.148, 10.368, 11.861], [8.554, 0.66, 12.432], [9.296, 1.217, 6.153], [8.848, 6.32, 13.204], [3.068, 3.873, 9.516], [4.357, 10.012, 8.912], [9.771, 6.56, 8.137], [8.601, 6.656, 10.406], [6.4, 3.652, 8.104], [5.002, 7.804, 6.06], [8.697, 2.614, 5.576], [2.714, 8.83, 10.835], [8.28, 0.032, 5.603], [7.723, 0.704, 9.949], [9.35, 2.853, 13.97], [2.742, 6.172, 10.685], [8.98, 0.054, 9.119], [9.0, 2.304, 15.391], [0.457, 7.632, 10.281], [6.719, 10.214, 6.007], [3.318, 1.574, 5.749], [5.481, 2.404, 7.532], [10.286, 0.313, 10.054], [7.29, 0.976, 11.511], [8.514, 4.124, 6.134], [1.051, 1.554, 12.0], [6.064, 8.851, 5.383], [6.157, 3.895, 11.235], [7.288, 7.926, 12.18], [1.253, 4.799, 7.844], [1.861, 7.473, 11.106], [6.332, 2.679, 20.667], [8.811, 9.72, 18.341], [7.797, 2.676, 22.06], [2.001, 2.333, 17.487], [10.176, 4.323, 18.844], [1.079, 6.179, 20.67], [1.08, 9.683, 20.667], [1.082, 2.682, 20.677], [9.055, 9.692, 20.47], [3.843, 7.933, 22.426], [7.575, 1.068, 18.528], [0.246, 6.105, 17.109], [0.281, 9.5, 13.46], [6.65, 4.424, 22.489], [3.806, 9.693, 20.471], [0.748, 0.877, 16.685], [1.386, 1.433, 14.785], [3.842, 4.431, 22.437], [5.219, 7.927, 20.961], [7.802, 6.176, 22.059], [4.632, 0.926, 18.662], [1.405, 7.932, 22.479], [9.058, 2.68, 20.478], [5.213, 0.929, 20.959], [10.255, 0.931, 13.365], [4.897, 9.55, 16.859], [9.476, 0.759, 15.384], [10.464, 0.932, 20.962], [5.739, 0.662, 14.92], [6.372, 7.978, 17.059], [3.657, 9.503, 18.37], [6.655, 7.927, 22.485], [3.974, 6.133, 18.416], [6.112, 0.858, 16.785], [7.802, 9.68, 22.056], [3.8, 2.84, 18.322], [5.106, 2.831, 16.808], [10.167, 1.014, 18.639], [2.552, 6.179, 22.056], [6.329, 9.678, 20.671], [2.55, 2.68, 22.064], [9.089, 4.431, 22.433], [10.005, 2.862, 16.639], [1.398, 0.929, 22.488], [10.17, 9.504, 16.854], [7.63, 2.406, 16.251], [1.613, 7.371, 12.706], [7.444, 9.728, 16.832], [9.089, 0.928, 22.434], [2.656, 4.677, 18.09], [2.05, 10.053, 17.414], [9.058, 6.251, 18.267], [6.646, 0.929, 22.485], [5.062, 7.939, 18.857], [3.84, 0.932, 22.433], [1.401, 4.433, 22.491], [10.467, 7.932, 20.957], [8.75, 2.683, 18.407], [1.01, 8.034, 16.848], [10.466, 4.428, 20.965], [10.303, 7.948, 18.821], [9.056, 6.182, 20.473], [9.094, 7.933, 22.426], [3.809, 6.177, 20.473], [2.551, 9.684, 22.054], [3.807, 2.684, 20.479], [5.214, 4.425, 20.964], [1.888, 4.269, 15.234], [6.33, 6.175, 20.674], [1.064, 4.253, 16.989], [6.112, 8.036, 15.017], [7.777, 7.888, 18.601], [0.092, 7.43, 14.996], [5.008, 4.401, 18.938], [8.481, 7.944, 14.499], [4.602, 9.364, 14.322], [2.233, 8.503, 15.138], [2.677, 7.634, 17.975], [5.258, 6.163, 16.9], [7.749, 4.499, 17.967], [6.515, 4.539, 16.213], [2.682, 2.962, 13.838]]}, "run_times": ["melt and quench of 2 cells with the learned potential PET-MAD, 64 runs (154 atoms): 1,754 to 5,091 s each on 4 vCPUs (AMD EPYC, Intel Xeon).", "r²SCAN relaxation, 128 runs (154 atoms): 95 to 1,143 s each on 16 vCPUs (AMD EPYC, Intel Xeon).", "HSE06 single point, 4 runs (154 atoms): 344 to 1,081 s each on 16 vCPUs (AMD EPYC, Intel Xeon)."]}